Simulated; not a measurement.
{"formula": "ZrB2", "space_group": "P6/mmm", "property": "surface energy and work function", "of": {"face": "(0 0 0 1)", "terminations": ["Zr, with 2 B at 1.78 Å beneath it as cut", "2 B, with Zr at 1.78 Å beneath it as cut"]}, "method": {"name": "r²SCAN on a slab", "program": "dft", "known_error": "In our r²SCAN tests, work functions were 0.2 eV too low on average and up to 0.7 (37 faces of 16 crystals), and five elements' mean surface energies within 21% of measurement; compounds' are untested."}, "notes": ["The surface stress is rough: in our test on one face of a metal, it went from 0.8 to 1.9 N/m with the mesh and the thickness.", "The cut breaks 69.1 Zr–B (2.55 Å) and 11.5 Zr–Zr (3.55 Å) bonds per nm², for the two new faces together.", "The slab's two sides differ, so its energy and stress are their means, and any pair of numbers is in the order of the terminations.", "The slab is bare and stoichiometric. A learned potential (PET-OMat) chose its cut and starting positions, from which r²SCAN relaxed it, with its middle held. A reconstruction may have been missed, and no other thickness was tried."], "values": {"mean_surface_energy_J_per_m2": 4.1, "work_function_eV": [4.6, 6.12], "mean_tensile_surface_stress_averaged_over_directions_N_per_m": 0.9, "outer_atoms_move_out_from_slab_middle_A": [{"Zr": -0.07}, {"B": -0.1}]}, "measured": ["Measured: work function 4.58 eV (single crystal, (0001) face)."], "structure": {"cell": {"a": 3.168, "c": 3.551}, "sites": [["Zr", "1a", 0, 0, 0], ["B", "2d", "1/3", "2/3", 0.5]], "relaxed_in": "r²SCAN", "starting_structure": "a measured one from the Crystallography Open Database", "slab": {"atoms": 12, "thickness_A": 14.2, "surface_cell": {"a": 3.17, "b": 3.17, "gamma": 120.0}}}, "ground_state": {"method": "r²SCAN", "program": "dft", "energy_above_hull_meV_per_atom": 0, "magnetic_order": "none"}, "run_times": {"this_property": ["The learned potential PET-OMat, screening and relaxations of candidate slabs, 3 runs (at most 112 atoms): from 21 s (1 face) to 63 s (12 faces) on 16 vCPUs (AMD EPYC), summing to 1.8 min.", "r²SCAN relaxation in a fixed cell, 2 runs (cell with vacuum, 6 steps): 2.1 min (21 atoms, 144 k-points) and 2.6 min (36 atoms, 72 k-points) on 16 vCPUs (Intel Xeon).", "r²SCAN relaxation in a fixed cell (12 atoms, 144 k-points, cell with vacuum, 4 steps): 18 s on 4 vCPUs (AMD EPYC).", "r²SCAN single point, 2 runs (cell with vacuum): 29 s (21 atoms, 324 k-points) and 45 s (36 atoms, 144 k-points) on 16 vCPUs (Intel Xeon).", "r²SCAN single point, 4 runs: from 4 s (3 atoms, 6,156 k-points) to 70 s (3 atoms, 9,720 k-points) on 4 vCPUs, summing to 2.1 min.", "Together these used 2.2 vCPU-hours.", "These runs were for 3 cuts of its faces together."]}}